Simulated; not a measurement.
{"material": "amorphous SiO₂/largely crystalline HfO₂ with an oxide layer of 50% Al and 50% Ga", "family": "dipole layers between amorphous silica and largely crystalline hafnia", "design": {"dopant": "Ga", "codopant": "Al", "share": 50}, "added_cations_1e14_per_cm2": {"Al": 3.63, "Ga": 3.63}, "method": "Learned potentials made this structure. NEP89 quenched the two films, and PET-MAD relaxed them, and then, with every mass set to 25 u, melted the middle of the stack at 5000 K, held it at 3200 K for 4.5 ps, cooled it to 1400 K in 9 ps and then to 100 K, and relaxed it. r²SCAN at 500 eV (PAW, Γ point, dipole correction) then relaxed it for up to 12 steps, towards 0.12 eV/Å. Atoms tagged 0 stayed where the potentials put them, and those tagged 2 moved as one body. The undoped stacks' and crystalline oxides' values were calculated beforehand in the DFT code, with the same PAW files. A threshold shift is the vacuum step of a blank, which is the same stack with a layer of HfO₂, less this stack's.", "check_against_measurements": "This method missed its check: for six elements, differences between mean shifts were 0.32 V off, where 0.25 was allowed and predicting no change gives 0.44. That supports a large change's direction, and not its size. The other quantities are unchecked. Measured with Al alone, in other stacks: +40 mV for each 10¹⁴/cm² (Suarez-Segovia et al., IEEE Electron Device Letters), and +0.12 V for 0.56 nm of its oxide (Zheng et al., IEEE Transactions on Electron Devices, 2022). No measured shift was compared for Ga.", "limits": "There is no silicon channel, gate metal or fixed charge, and the layer was put at the interface by hand. The potentials have no explicit long-range electrostatics. PET-MAD's energies favour large dipoles more than r²SCAN's do, so it probably exaggerates differences between layers. The slab's free faces can set its gap. The melt's height is fixed by an assumed volume for each oxide, which the added thickness mostly repeats.", "note": "This is one small glass. Its step scatters from glass to glass by 0.6 to 1.2 V, depending on the layer, so only the mean of many is a prediction. A state's shares are as the DFT code divides it among the atoms, and another division would give other shares.", "zero_of_the_shifts": "The blank only adds HfO₂ to HfO₂, which should shift nothing, yet its vacuum step lies 0.26 ± 0.05 V from that of the stack with no layer, for an unknown cause. So the zero of these shifts is unsure by about that much, and those from the blank were mostly more negative than the measured ones.", "threshold_shift_of_all_cells_V": {"mean": 0.173, "standard_error": 0.076, "cells": 128, "mean_from_the_stack_with_no_layer": 0.437}, "r2SCAN": {"vacuum_step_hafnia_less_silica_eV": -2.805, "slab_gap_eV": 3.032, "highest_filled_state_shares": {"O": 0.95, "Si": 0.04, "Hf": 0.0, "Al": 0.01, "Ga": 0.0}, "lowest_empty_state_shares": {"O": 0.39, "Si": 0.0, "Hf": 0.6, "Al": 0.0, "Ga": 0.0}, "threshold_shift_V": 1.66, "largest_force_left_eV_per_angstrom": 0.111, "dopants": {"Al": {"effective_coordination_number": 4.48, "oxygen_bond_angstrom": 1.825, "share_of_its_oxygens_on_Si": 0.43, "share_of_its_oxygens_on_Hf": 0.64}, "Ga": {"effective_coordination_number": 3.93, "oxygen_bond_angstrom": 1.861, "share_of_its_oxygens_on_Si": 0.41, "share_of_its_oxygens_on_Hf": 0.53}}, "Si_O_Si_bridges": 41, "oxygens_on_one_Si": 14, "O_O_bonds": 0}, "structure_from_the_learned_potentials": {"cell_angstrom": [10.5, 10.5, 29.0], "elements": "O O O O O O O O O Si O O Si Si O Si Si Si O O O O O O O Si O O O O O Si O O O O O O O O O O Si Si Si O Si O O O Si O O O Si Si O O Si Si Si O Si O Si Si O O Si O Si Si O Hf O O Hf Hf Hf O O Hf Hf O O O O Hf O O O O Hf Hf Hf Hf Hf O O O O Hf Hf O O O Hf O Hf O O O Hf Hf O O Hf O O Hf O Hf O O O Hf Hf O O O O O O Hf O O O O O O O O O O O Al O O Ga Al O O Ga O O Al O O Ga Ga O Al O O", "tags": "01101110110101000101001000100111001000011100110111111101000100000100111121112212122111121122111111222112222212221121222222121221111122122212111111111111111111111111", "positions_angstrom": [[2.528, 2.356, 7.989], [5.85, 6.392, 14.872], [9.496, 0.606, 10.651], [9.384, 2.866, 5.717], [2.975, 4.119, 11.713], [0.641, 4.701, 11.768], [10.277, 7.622, 13.278], [5.701, 1.542, 8.375], [5.216, 1.369, 10.879], [2.303, 8.398, 9.918], [9.777, 0.232, 5.986], [2.336, 7.369, 11.15], [1.121, 2.605, 8.763], [10.224, 7.029, 14.807], [4.651, 5.591, 5.447], [5.046, 5.304, 8.601], [5.757, 1.38, 6.762], [9.964, 9.675, 10.011], [10.267, 6.33, 7.802], [7.704, 1.212, 12.456], [6.161, 8.542, 8.104], [0.676, 4.146, 8.607], [3.627, 9.934, 11.978], [8.3, 8.687, 6.435], [2.06, 7.514, 8.587], [2.782, 2.344, 6.371], [10.471, 8.037, 19.126], [6.246, 7.569, 5.661], [6.214, 5.723, 7.569], [9.34, 8.398, 10.875], [1.09, 9.494, 10.045], [9.509, 4.74, 11.484], [2.756, 3.814, 5.683], [6.211, 10.37, 6.288], [7.496, 2.32, 10.043], [10.495, 1.789, 7.922], [9.468, 9.701, 8.441], [2.093, 6.323, 6.278], [4.251, 1.66, 6.149], [3.738, 9.021, 9.424], [1.322, 2.392, 10.335], [5.905, 9.172, 10.613], [6.706, 8.83, 6.607], [8.045, 3.649, 6.303], [2.652, 7.183, 14.993], [2.221, 0.032, 14.086], [3.29, 5.213, 6.266], [7.663, 8.145, 12.938], [1.232, 2.245, 12.842], [4.964, 6.668, 9.544], [1.479, 1.406, 14.234], [5.439, 3.936, 9.493], [5.694, 10.29, 13.065], [8.891, 7.557, 15.563], [1.117, 7.121, 7.316], [8.491, 1.773, 11.206], [1.428, 1.684, 5.722], [7.371, 4.934, 5.475], [9.78, 4.975, 8.568], [1.601, 3.263, 11.679], [6.162, 5.963, 5.964], [6.855, 2.518, 6.326], [9.676, 9.382, 6.87], [8.59, 4.231, 7.743], [10.389, 1.69, 6.29], [5.207, 8.314, 9.405], [3.717, 4.89, 7.796], [0.492, 8.458, 6.625], [5.113, 10.312, 11.506], [9.195, 5.254, 9.999], [5.903, 2.354, 9.741], [9.002, 7.589, 12.252], [3.558, 9.226, 23.553], [6.885, 4.565, 18.255], [2.152, 3.319, 18.354], [8.75, 5.925, 12.264], [1.81, 2.825, 23.123], [1.81, 8.074, 23.12], [6.527, 1.424, 14.025], [7.061, 6.785, 23.489], [2.268, 2.502, 15.139], [3.559, 5.41, 22.022], [5.31, 8.073, 23.121], [8.842, 5.437, 18.118], [10.109, 5.389, 14.867], [7.052, 0.384, 19.925], [6.946, 5.789, 19.905], [0.063, 0.16, 22.022], [0.106, 5.576, 19.96], [10.381, 2.717, 19.359], [0.057, 3.976, 23.546], [5.308, 9.54, 21.733], [9.106, 1.442, 15.969], [1.699, 1.493, 19.314], [5.201, 7.24, 19.359], [1.672, 7.109, 19.466], [5.525, 1.754, 19.441], [7.327, 0.496, 15.642], [0.06, 6.786, 23.489], [3.561, 1.536, 23.495], [1.81, 4.289, 21.731], [0.209, 4.341, 18.269], [8.883, 1.314, 19.459], [8.812, 9.544, 21.729], [1.812, 1.563, 21.541], [8.813, 6.815, 21.535], [8.81, 2.823, 23.116], [0.06, 9.228, 23.547], [6.827, 9.782, 17.371], [7.057, 3.974, 23.542], [5.306, 1.561, 21.535], [7.061, 1.534, 23.486], [8.818, 7.013, 19.399], [3.506, 4.83, 17.808], [5.31, 6.812, 21.538], [2.116, 0.239, 17.876], [5.308, 2.824, 23.116], [8.809, 4.293, 21.728], [8.815, 1.564, 21.533], [0.059, 5.409, 22.021], [1.812, 6.811, 21.538], [7.06, 0.158, 22.02], [5.396, 6.003, 17.797], [3.56, 3.977, 23.549], [7.239, 8.199, 18.796], [7.059, 5.41, 22.021], [3.56, 0.159, 22.027], [5.022, 3.56, 18.715], [9.745, 3.233, 16.792], [3.614, 5.803, 19.743], [3.314, 8.355, 19.504], [3.655, 0.739, 19.878], [1.812, 9.538, 21.729], [8.811, 8.076, 23.117], [1.633, 5.797, 17.913], [3.559, 6.784, 23.493], [0.06, 1.535, 23.493], [5.307, 4.291, 21.727], [3.764, 8.441, 14.816], [7.06, 9.226, 23.546], [8.689, 0.32, 17.718], [0.102, 0.311, 19.943], [9.188, 3.185, 11.696], [8.241, 2.712, 14.654], [5.324, 0.547, 17.862], [4.942, 7.587, 16.051], [3.46, 6.547, 16.298], [1.137, 7.532, 15.453], [8.852, 4.268, 15.45], [5.71, 4.661, 15.172], [4.604, 0.976, 14.863], [0.039, 0.974, 14.853], [2.401, 5.841, 12.036], [7.151, 4.503, 16.225], [4.334, 4.004, 16.139], [3.978, 2.596, 15.076], [6.386, 8.632, 15.811], [4.889, 8.586, 17.681], [3.641, 9.891, 18.35], [7.317, 7.625, 14.605], [5.476, 3.252, 14.111], [3.859, 10.066, 13.795], [7.43, 2.763, 18.992], [2.682, 6.157, 13.778]]}, "structure_after_r2SCAN": {"cell_angstrom": [10.5, 10.5, 29.0], "elements": "O O O O O O O O O Si O O Si Si O Si Si Si O O O O O O O Si O O O O O Si O O O O O O O O O O Si Si Si O Si O O O Si O O O Si Si O O Si Si Si O Si O Si Si O O Si O Si Si O Hf O O Hf Hf Hf O O Hf Hf O O O O Hf O O O O Hf Hf Hf Hf Hf O O O O Hf Hf O O O Hf O Hf O O O Hf Hf O O Hf O O Hf O Hf O O O Hf Hf O O O O O O Hf O O O O O O O O O O O Al O O Ga Al O O Ga O O Al O O Ga Ga O Al O O", "tags": "01101110110101000101001000100111001000011100110111111101000100000100111121112212122111121122111111222112222212221121222222121221111122122212111111111111111111111111", "positions_angstrom": [[2.528, 2.356, 7.989], [5.975, 6.801, 14.939], [9.541, 0.669, 10.625], [9.384, 2.866, 5.717], [3.05, 4.261, 11.764], [0.721, 4.844, 11.73], [10.366, 7.836, 13.25], [5.701, 1.542, 8.375], [5.294, 1.455, 10.895], [2.31, 8.44, 9.882], [9.777, 0.232, 5.986], [2.342, 7.471, 11.158], [1.121, 2.605, 8.763], [10.369, 7.444, 14.832], [4.651, 5.591, 5.447], [5.046, 5.304, 8.601], [5.757, 1.38, 6.762], [9.998, 9.729, 9.986], [10.267, 6.33, 7.802], [7.837, 1.437, 12.485], [6.161, 8.542, 8.104], [0.676, 4.146, 8.607], [3.715, 10.083, 12.064], [8.3, 8.687, 6.435], [2.06, 7.514, 8.587], [2.782, 2.344, 6.371], [10.58, 8.766, 19.142], [6.246, 7.569, 5.661], [6.214, 5.723, 7.569], [9.389, 8.456, 10.85], [1.123, 9.565, 9.996], [9.591, 4.854, 11.455], [2.756, 3.814, 5.683], [6.211, 10.37, 6.288], [7.549, 2.365, 9.999], [10.495, 1.789, 7.922], [9.468, 9.701, 8.441], [2.093, 6.323, 6.278], [4.251, 1.66, 6.149], [3.752, 9.056, 9.416], [1.406, 2.48, 10.347], [5.902, 9.222, 10.641], [6.706, 8.83, 6.607], [8.045, 3.649, 6.303], [2.808, 7.564, 14.952], [2.381, 0.38, 14.2], [3.29, 5.213, 6.266], [7.741, 8.271, 12.919], [1.279, 2.442, 12.864], [4.967, 6.684, 9.548], [1.639, 1.758, 14.301], [5.459, 3.954, 9.49], [5.802, 10.553, 13.104], [9.055, 8.056, 15.553], [1.117, 7.121, 7.316], [8.577, 1.878, 11.153], [1.428, 1.684, 5.722], [7.371, 4.934, 5.475], [9.78, 4.975, 8.568], [1.674, 3.404, 11.658], [6.162, 5.963, 5.964], [6.855, 2.518, 6.326], [9.676, 9.382, 6.87], [8.59, 4.231, 7.743], [10.389, 1.69, 6.29], [5.219, 8.338, 9.418], [3.717, 4.89, 7.796], [0.492, 8.458, 6.625], [5.188, 10.416, 11.54], [9.204, 5.357, 9.988], [5.95, 2.389, 9.71], [9.081, 7.697, 12.252], [3.67, 10.044, 23.592], [6.999, 5.273, 18.296], [2.228, 3.994, 18.343], [8.884, 6.026, 12.311], [1.921, 3.643, 23.162], [1.921, 8.892, 23.16], [6.629, 1.768, 13.986], [7.172, 7.603, 23.528], [2.45, 2.928, 15.081], [3.67, 6.228, 22.062], [5.421, 8.891, 23.16], [8.937, 6.138, 18.153], [10.286, 5.823, 15.107], [7.166, 1.163, 20.007], [7.048, 6.535, 19.94], [0.174, 0.978, 22.061], [0.202, 6.331, 19.992], [10.495, 3.5, 19.475], [0.168, 4.793, 23.586], [5.419, 10.358, 21.772], [9.225, 1.94, 15.994], [1.806, 2.223, 19.352], [5.289, 7.946, 19.378], [1.77, 7.816, 19.474], [5.636, 2.467, 19.473], [7.493, 0.908, 15.596], [0.172, 7.604, 23.528], [3.672, 2.353, 23.534], [1.921, 5.107, 21.77], [0.275, 5.034, 18.276], [8.978, 2.079, 19.476], [8.923, 10.362, 21.768], [1.923, 2.381, 21.58], [8.924, 7.633, 21.574], [8.921, 3.641, 23.155], [0.172, 10.045, 23.586], [6.89, 10.37, 17.335], [7.168, 4.792, 23.581], [5.417, 2.379, 21.574], [7.172, 2.352, 23.525], [8.936, 7.735, 19.426], [3.61, 5.438, 17.818], [5.421, 7.63, 21.577], [2.241, 0.972, 17.922], [5.419, 3.642, 23.155], [8.92, 5.11, 21.767], [8.926, 2.382, 21.572], [0.17, 6.227, 22.06], [1.923, 7.629, 21.577], [7.171, 0.976, 22.059], [5.535, 6.725, 17.766], [3.671, 4.794, 23.588], [7.336, 8.907, 18.831], [7.17, 6.227, 22.06], [3.671, 0.976, 22.066], [5.134, 4.296, 18.797], [9.792, 3.725, 16.92], [3.74, 6.53, 19.755], [3.416, 9.087, 19.534], [3.759, 1.487, 19.931], [1.924, 10.356, 21.768], [8.922, 8.894, 23.156], [1.734, 6.469, 17.971], [3.67, 7.602, 23.532], [0.171, 2.352, 23.532], [5.418, 5.108, 21.766], [3.938, 8.792, 14.828], [7.171, 10.043, 23.585], [8.688, 0.999, 17.793], [0.199, 1.077, 19.973], [9.315, 3.282, 11.584], [8.381, 3.17, 14.655], [5.431, 1.204, 17.917], [5.089, 7.988, 16.141], [3.568, 6.961, 16.307], [1.303, 7.986, 15.384], [8.948, 4.713, 15.496], [5.832, 5.074, 15.212], [4.76, 1.357, 14.88], [0.241, 1.399, 15.052], [2.47, 5.983, 12.092], [7.266, 4.969, 16.294], [4.468, 4.431, 16.213], [4.152, 3.001, 15.121], [6.543, 9.034, 15.896], [4.951, 9.238, 17.67], [3.761, 10.597, 18.353], [7.439, 8.032, 14.653], [5.63, 3.648, 14.173], [3.993, 10.383, 13.836], [7.518, 3.509, 19.082], [2.828, 6.464, 13.798]]}, "run_times": ["melt and quench of 2 cells with the learned potential PET-MAD, 64 runs (164 atoms): 2,013 to 5,082 s each on 4 vCPUs (AMD EPYC, Intel Xeon).", "r²SCAN relaxation, 128 runs (164 atoms): 107 to 628 s each on 16 vCPUs (AMD EPYC, Intel Xeon).", "HSE06 single point, 4 runs (164 atoms): 346 to 918 s each on 16 vCPUs (AMD EPYC, Intel Xeon)."]}